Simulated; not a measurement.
{"formula": "Li2CdPb", "space_group": "F-43m", "property": "band gap", "method": {"name": "HSE06, without phonons or spin–orbit coupling, but for the values that name the coupling", "program": "dft", "known_error": "In our tests HSE06 closed several narrow gaps, of up to 0.3 eV, and an optical one of 0.75 eV. A zero can also be false where the real crystal has a lower symmetry."}, "values": {"band_gap_eV": 0.0, "band_gap_with_spin_orbit_eV": 0.0}, "structure": {"cell": {"a": 6.917}, "sites": [["Li", "4a", 0, 0, 0], ["Li", "4c", 0.25, 0.25, 0.25], ["Cd", "4b", 0.5, 0.5, 0.5], ["Pb", "4d", 0.75, 0.75, 0.75]], "relaxed_in": "r²SCAN", "starting_structure": "a calculated one from the Materials Project"}, "ground_state": {"method": "r²SCAN", "program": "dft", "energy_above_hull_meV_per_atom": 11, "band_gap_eV": 0.0, "band_gap_with_spin_orbit_eV": 0.0, "magnetic_order": "none"}, "notes_on_the_results": {"notes": ["The valence and conduction bands overlap, by at least 0.53 eV.", "When HSE06 is made self-consistent with spin–orbit coupling, any gap is still under 0.05 eV."]}, "run_times": {"this_property": ["HSE06 single point with band energies (4 atoms, 6×6×6 k-mesh, bands at 2 k-points): 19 s on 16 vCPUs (AMD EPYC).", "HSE06+SOC single point (4 atoms, 6×6×6 k-mesh): 49 s on 16 vCPUs (AMD EPYC).", "Together these used 18 vCPU-minutes."]}}